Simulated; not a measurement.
{"formula": "Ta4WMo", "space_group": "P4/mmm", "property": "orbital make-up of the electronic states", "method": {"name": "r²SCAN, with Löwdin's projections of the states", "program": "our DFT code", "known_error": "In our tests on 61 crystals, our DFT code and VASP agreed within 0.05 eV on a centre and 1 point on a share nine times in ten, but another choice of orbitals often changes a share by 10 to 60% of itself, and typically moves a centre by 0.1 eV, or by 0.3 for an early metal's d and 0.7 for a metal's p."}, "notes": ["Our DFT code projects the states on free atoms' orbitals, made orthogonal by Löwdin's method, and our own script averages over energy, so counts and shares are approximate.", "A shell's centre is the mean energy of the middle 80% of its filled states, over all its element's atoms, and its marks are the means around their 10% and 90% points. Its count includes its share of the bonds, so a formally empty shell has one too.", "Energies are from the Fermi level, and states are counted down to −17 eV. A shell may have gaps between its marks, so its centre is a mean and needn't be a level. Weight in a distant band can pull a mark far out, and the centre too.", "Densities of states are of both spins, and are converged to about 5%, except beside narrow peaks and in dips. Those at the Fermi level are averaged over about 0.1 eV, so beside a steep edge they take in its tail.", "The rest of the states lies in shells that aren't named, such as most elements' outer s, or in no orbital, as between the atoms. Most metals' empty p shells aren't projected on, so their neighbours' counts and shares take in part of that weight.", "These states are calculated without spin–orbit coupling, which would split Ta 5d and W 5d."], "structure": {"cell": {"a": 3.237, "c": 9.839}, "sites": [["Ta", "2g", 0, 0, 0.3409], ["Ta", "2h", 0.5, 0.5, 0.1604], ["W", "1a", 0, 0, 0], ["Mo", "1d", 0.5, 0.5, 0.5]], "relaxed_in": "r²SCAN", "starting_structure": "a calculated one from the Alexandria database"}, "values": {"filled_shells": {"Ta 5d": {"electrons_per_atom": 4.0, "centre_eV": -1.93, "lower_mark_eV": -4.0, "upper_mark_eV": -0.4}, "W 5d": {"electrons_per_atom": 5.0, "centre_eV": -2.04, "lower_mark_eV": -4.1, "upper_mark_eV": -0.5}, "Mo 4d": {"electrons_per_atom": 5.4, "centre_eV": -1.94, "lower_mark_eV": -3.8, "upper_mark_eV": -0.4}}, "states_at_the_fermi_level_per_eV_per_atom": 0.9, "mean_states_per_eV_per_atom_in_ranges_from_the_fermi_level": {"−1.5 to 0 eV": 1.32, "−0.3 to 0 eV": 1.1, "0 to 0.3 eV": 0.75, "0 to 1.5 eV": 0.43}, "shares_at_the_fermi_level_percent": {"Ta 5d": 52, "Mo 4d": 17, "W 5d": 16, "the rest": 15}, "states_at_the_fermi_level_per_eV_per_atom_of_its_element": {"Ta 5d": 0.7, "W 5d": 0.87, "Mo 4d": 0.9}}, "ground_state": {"method": "r²SCAN", "program": "our DFT code", "energy_above_hull_meV_per_atom": 3, "magnetic_order": "none"}, "notes_on_the_results": {"notes": ["Within 1.5 eV of the Fermi level the density of states, per eV and atom and averaged over about 0.1 eV, is highest (1.54) at −0.55 eV. It stays above half of that from −2.18 to +0.13 eV, which reaches beyond those 1.5 eV. Within 1.5 eV of the Fermi level it is lowest (0.27) at +1.15 eV."]}, "run_times": {"this_property": ["Our DFT code, r²SCAN single point with density of states (6 atoms, 484 k-points, 2,800-point k-mesh for the density of states): 29 s on 4 vCPUs (AMD EPYC)."]}}